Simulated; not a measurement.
{"formula": "Rb2TbYO4", "space_group": "P-3m1", "property": "point defect", "of": {"defect": "Rb vacancy"}, "method": {"name": "HSE06 supercell at one k-point, with the atoms held where r²SCAN left them after a search in PBEsol, and corrected for its size", "program": "VASP 6.6.1, with our DFT code for the band gap and the permittivities, and pydefect 0.10.1 for the correction", "known_error": "This sort of defect wasn't checked systematically, but donors' levels deeper than 0.1 eV were 0.3 eV from measured ones on average, and anion vacancies' 0.5 eV; it binds localised holes less deeply than our study in r²SCAN, by up to 2 eV in the widest gaps."}, "notes": ["Charges from +1 to −1 were calculated, in a supercell of 72 atoms whose images lie 10.5 Å apart. There, at one mean-value k-point, away from Γ, VASP relaxed six defect structures with PBEsol, and then, with r²SCAN, the best at each charge that the defect held. A relaxation stops, often at its first step in the second functional, once it is predicted to gain under 4 meV more in the first or 8 meV in the second, and that gain is counted. One that runs out of steps may have up to 50 meV left. The size correction (after Kumagai and Oba) uses a static permittivity of 9.9 to 15.9 by axis.", "A real Tb ion may take a hole itself, and turn tetravalent, so a state or level that has holes on other atoms may not be real.", "The remaining notes are on the crystal's structure and ground state.", "Tb is calculated as trivalent, with its 4f electrons held in the core, so their moment and levels are left out. Its PAW file is pslibrary's, regenerated with an added f projector that was set by agreement with VASP.", "Tb's filled 4f level can really lie above the anions' bands, and narrow the gap greatly.", "The gap in r²SCAN is usually too narrow, unless a real 4f level lies inside it."], "caution": "Some of these results are doubtful; see the notes after them.", "values": {"host_band_gap_eV": 5.31, "stable_charges": [0, -1], "further_charges_may_be_stable": true, "transition_levels": [{"charges": "0/-1", "above_valence_band_eV": null, "below_conduction_band_eV": null}]}, "structure": {"cell": {"a": 3.489, "c": 13.017}, "sites": [["Rb", "2d", "1/3", "2/3", 0.2505], ["Tb", "1a", 0, 0, 0], ["Y", "1b", 0, 0, 0.5], ["O", "2d", "1/3", "2/3", 0.5877], ["O", "2d", "1/3", "2/3", 0.9112]], "relaxed_in": "r²SCAN", "starting_structure": "a calculated one from the Open Quantum Materials Database"}, "ground_state": {"method": "r²SCAN", "program": "our DFT code", "energy_above_hull_meV_per_atom": 0, "magnetic_order_without_4f_moments": "none"}, "notes_on_the_results": {"notes": ["VASP then ran HSE06 on two of the defect's structures and on the perfect cell, with the atoms held. Those are the states that were stable in r²SCAN or might become so, and the hybrid hasn't tested any other charge. The valence-band top is the perfect cell's highest level, moved by r²SCAN's step from its k-point to the true top, and the gap of 5.3 eV is HSE06's by our DFT code. The 4f electrons of Tb are held in the core, so any band edge, level or trapping that they would bring is left out.", "As the Fermi level rises through the gap, the defect's charge goes from 0 to −1. (0/−1) isn't settled: at a charge of 0, the study in r²SCAN, with self-interaction taken out, traps its hole, and the hybrid binds it less than that study does, and by under 0.6 eV if at all, on a structure from that study. It isn't known whether the defect can turn positive.", "Counting from the valence-band top, the study from r²SCAN's energies, in the same gap, has (0/−1) at 0.82 eV. That study's energy at a charge of 0 isn't plain r²SCAN's, whose self-interaction tends to spread a carrier. The trapped hole's energy is taken from its orbital, as calculated in the same structure without that carrier.", "At a charge of −1, its 6 nearest O (at first 2.91 Å away) move about 0.1 Å outwards, and its 6 nearest Rb (at first 3.49 Å away) move about 0.1 Å inwards.", "With self-interaction taken out, the study in r²SCAN traps a hole 0.82 eV from the valence-band top, at a charge of 0. Methods can differ by half an eV or more on such a carrier, even on one structure.", "These further numbers aren't settled. A state at a charge of 0 isn't counted, since a carrier is bound less than in r²SCAN with its self-interaction taken out. If it is counted, then by HSE06's own states, at 0 and −1, (0/−1) lies 0.47 eV above the valence-band top.", "No starting structure put a second hole into the first one's distortion, so a state with two may lie lower than any here, which would deepen its level or add one.", "HSE06 often makes so wide a gap too narrow, by a few tenths of an eV or, in the widest, by over 2 eV, so levels may lie further from one edge or both than is given, and one just inside the true gap may be missed."]}, "run_times": {"this_property": ["Our DFT code, r²SCAN single point (8 atoms, 98 k-points): 7 s on 4 vCPUs (Intel Xeon).", "Our DFT code, HSE06 single point with band energies (8 atoms, 54 k-points, bands at 2 k-points): 17 s on 16 vCPUs (AMD EPYC).", "Our DFT code, r²SCAN single point with band energies (8 atoms, 225 k-points, bands at 4 k-points): 11 s on 4 vCPUs (Intel Xeon).", "Our DFT code, r²SCAN DFPT Γ-point phonons, permittivity and Born charges with their ground state (8 atoms, 98 k-points, 128-point k-mesh for the field's response in a reduced basis, 576-point k-mesh for the sum of the electric susceptibility): 57 s on 16 vCPUs (AMD EPYC).", "pydefect, finite-size charge corrections, 9 runs: 2 to 5 s each on 4 vCPUs (AMD EPYC), summing to 25 s.", "Its runs, timed or not, include those on the perfect crystal, and the semilocal search for the defect's structures."]}}